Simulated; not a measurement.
{"formula": "Ag3PO4", "space_group": "P-43n", "property": "relaxed structure and ground state", "method": {"name": "r²SCAN0", "program": "dft", "in_general": "The crystal is relaxed with density functional theory in a plane-wave PAW code, using r²SCAN0, a hybrid of r²SCAN with a quarter of exact exchange, with spin. DFT starts from a learned potential's guess (PET-MAD or PET-OMat) where that lies near the starting structure, and from the starting structure too where the guess goes far. A few collinear magnetic orders are tried wherever a moment survives, and the relaxation keeps the starting symmetry unless such an order lowers it. All this is at 0 K, for perfectly ordered crystals, without zero-point energy, spin–orbit coupling, a Hubbard U or long-range dispersion forces. Here r²SCAN relaxes each crystal first and searches its magnetic orders. r²SCAN0 then relaxes it again on a coarser k-mesh, and its energy is corrected to the usual mesh by the change that r²SCAN shows between the two. In HSE06, where we tested it, that leaves an error of about 2 meV per atom in an insulator, and up to 20 in a metal. Where both functionals give a crystal no moments and a gap of over 0.15 eV, and r²SCAN shows that the coarser mesh displaces its structure, that is corrected in the same way.", "caveats": ["r²SCAN0 is meant for wide gaps. In our tests, those that it put under 5 eV were 0.8 eV too wide on average."]}, "values": {"volume_Å3_per_atom": 13.55, "density_g_per_cm3": 6.41, "formation_energy_eV_per_atom": -1.301, "band_gap_eV": 2.83, "least_direct_gap_eV": 2.97, "magnetic_order": "none"}, "structure": {"cell": {"a": 6.008}, "sites": [["Ag", "6c", 0.25, 0.5, 0], ["P", "2a", 0, 0, 0], ["O", "8e", 0.1479, 0.1479, 0.1479]], "relaxed_in": "r²SCAN0", "starting_structure": "a measured one from the Crystallography Open Database", "before_relaxation": {"space_group": "P-43n", "cell": {"a": 6.026}, "sites": [["Ag", "6c", 0.25, 0.5, 0], ["P", "2a", 0, 0, 0], ["O", "8e", 0.1486, 0.1486, 0.1486]]}}, "measured": ["Measured at an unlisted temperature: a = 6.026 Å (Masse et al., Zeitschrift für Kristallographie 144, 76, 1976; COD 1007043). The relaxed volume is 0.9% smaller. In the measured cell, the relaxed fractional coordinates put every atom within 0.01 Å of its measured place."], "notes_on_the_results": {"notes": ["Relaxed Ag₃PO₄: space group P-43n, 16 atoms in the primitive cell, 13.55 Å³ per atom, 6.41 g/cm³", "Neighbours: Ag has 4 O at 2.38 Å and 2 Ag at 3.00 Å [AgO₄, with angles of 94 and 150°]. P has 4 O at 1.54 Å. O has 1 P at 1.54 Å and 3 Ag at 2.38 Å.", "Formation energy: −1.301 eV per atom, from fcc Ag (space group Fm-3m), black P (space group Cmce; measured enthalpies usually start from red P or else from white P, which lies higher) and O₂ molecules.", "Magnetism: no moments. No lower state with moments came from a search in r²SCAN, or from a start with high spins in r²SCAN0.", "r²SCAN had relaxed the crystal to 13.63 Å³ per atom.", "Band gap (r²SCAN0): 2.83 eV, indirect, from M to Γ. The least direct gap is 2.97 eV, at Γ. On this structure r²SCAN's gap is 0.62 eV, and its least direct gap is 0.75 eV. r²SCAN0 is meant for wide gaps. In our tests, those that it put under 5 eV were 0.8 eV too wide on average."]}, "run_times": {"this_calculation": ["r²SCAN single point, 6 runs (16 atoms): from 8 s (54 k-points, light settings) to 43 s (256 k-points) on 4 vCPUs, summing to 2.0 min.", "r²SCAN relaxation (16 atoms, 5×5×5 k-mesh, 6 steps): 10 s on 4 vCPUs (AMD EPYC 9R45).", "r²SCAN0 single point, 3 runs (16 atoms): from 26 s (5×5×5 k-mesh) to 74 s (54 k-points, spin-polarised) on 16 vCPUs, summing to 2.3 min.", "r²SCAN0 single point, 2 runs (16 atoms, 54 k-points): 37 s and 1.8 min (spin-polarised) on 16 vCPUs (Intel Xeon).", "PBEsol+U single point (16 atoms, 3×3×3 k-mesh, spin-polarised): 5 s on 4 vCPUs (Intel Xeon 6975P-C).", "r²SCAN0 relaxation (16 atoms, 54 k-points, 5 steps): 71 s on 16 vCPUs (Intel Xeon).", "r²SCAN single point with band energies, 3 runs (16 atoms, 5×5×5 k-mesh): from 15 s (bands at 6 k-points) to 29 s (bands at 36 k-points) on 4 vCPUs (Intel Xeon), summing to 70 s.", "r²SCAN0 single point with band energies (16 atoms, 5×5×5 k-mesh, bands at 1 k-point): 68 s on 16 vCPUs (Intel Xeon).", "Together these used 2.1 vCPU-hours."]}}